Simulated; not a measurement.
{"material": "amorphous Si₆₁Ba₂₆La₁₃ oxynitride with 13% N", "family": "silicate glasses and oxynitrides", "design": {"base": "Si", "second": "Ba", "second_percent": 26, "third": "La", "third_percent": 13, "fourth": null, "fourth_percent": 0, "nitrogen": 13}, "nominal_atomic_percent": {"Ba": 10.11, "La": 5.05, "N": 7.95, "O": 53.18, "Si": 23.71}, "method": "One cell of this glass, which learned potentials quenched from the melt and DFT then relaxed. One cell's values scatter about the glass's. Springs kept the hot anions from pairing. So fast a quench leaves more disorder than a real glass has, and the composition may really crystallise or unmix. VASP then calculated the cells in r²SCAN+rVV10 at one k-point, without spin. A cell counts as relaxed if no force is over 0.15 eV/Å. A learned potential proposes how the ions follow a strain or a field, and directions in which it slides are pinned. That can leave one cell's modulus a fifth too high. The moduli are Voigt's averages, an upper bound. Neighbours are counted within 1.32 times the cation's usual distance to its three nearest anions, and their means are over the cations. The mean bond length averages each kind of bond's median. The formation energy is from the elements' crystals and molecules, whose runs had their own cutoff and k-meshes, with no correction. The electrons' responses are plain r²SCAN's. The spectrum is of independent electrons on a finer mesh, with the empty bands raised by HSE06's shift. Tauc's line is fitted where α is 30,000 to 200,000 per cm, and no gap is given where it ends well below the cells' lowest transitions. The index is at 633 nm, from ε∞ in a finite field, with that spectrum's dispersion.", "check_against_measurements": {"summary": "Against measurements on dense films and bulk glasses of oxides and oxynitrides, this method's mean error, and its root-mean-square error in a change, were: density 1% low and 5% (45 cases); Young's modulus 18% low and 21% (29 cases); index 1% high and 3% (34 cases); dielectric constant κ 3% low and 37% (76 cases); Tauc gap 13% low and 23% (31 cases, and 1 with no value). Over amorphous materials of all sorts, they were 1% high and 2% for 50 bond lengths, and 1% high and 13% for 53 coordination numbers. No formation energy or thermal conductivity was compared.", "properties": {"density": {"bar": "met", "least_change_taken_as_resolved": "12%"}, "Young's modulus": {"bar": "missed, with an error in a change of 21% (23% among films), against a bar of 11% and 64% for predicting no change", "least_change_taken_as_resolved": "26%"}, "refractive index": {"bar": "missed, with an error in a change of 4.1% among films, against a bar of 3.5% and 19% for predicting no change", "least_change_taken_as_resolved": "7%"}, "dielectric constant κ": {"bar": "missed, with an error in a change of 37% (45% among films), against a bar of 15% and 90% for predicting no change", "least_change_taken_as_resolved": "57%"}, "Tauc gap": {"bar": "missed, with an error in a change of 23%, against a bar of 9% and 39% for predicting no change", "least_change_taken_as_resolved": "26%"}, "mean bond length": {"bar": "missed, with an error in a change of 2.7% among films, against a bar of 2% and 22% for predicting no change", "least_change_taken_as_resolved": "4%"}, "mean coordination number": {"bar": "missed, with an error in a change of 13% (15% among films), against a bar of 10% and 69% for predicting no change", "least_change_taken_as_resolved": "17%"}}}, "atoms_in_the_cell": {"Ba": 10, "La": 4, "N": 8, "O": 52, "Si": 24}, "density_g_per_cm3": 3.886, "youngs_modulus_gpa": 58.637, "mean_coordination": 5.368, "mean_bond_length_angstrom": 2.238, "formation_energy_ev_per_atom": -2.909, "static_dielectric_constant": 11.339, "refractive_index": 1.719, "tauc_gap_ev": 4.407, "bulk_modulus_gpa": 43.549, "shear_modulus_gpa": 22.984, "electronic_dielectric_constant": 2.894, "hse06_gap_between_levels_at_gamma_ev": 3.773, "failures": [], "structure_from_the_learned_potential": {"cubic_cell_side_angstrom": 11.502, "positions_angstrom": {"Ba": [[2.357, 8.812, 6.301], [7.308, 9.58, 1.382], [8.002, 3.325, 5.654], [10.714, 11.346, 5.214], [10.441, 1.066, 1.494], [6.465, 5.952, 3.607], [0.172, 5.329, 9.069], [0.176, 8.491, 11.453], [3.65, 1.528, 3.834], [3.69, 3.856, 10.89]], "La": [[7.575, 1.773, 9.591], [5.664, 10.37, 8.487], [3.319, 4.69, 6.505], [10.964, 6.295, 5.136]], "N": [[2.473, 3.884, 3.554], [5.355, 3.231, 8.824], [5.268, 8.541, 3.496], [3.849, 8.482, 1.137], [0.161, 10.218, 7.466], [5.182, 3.17, 5.908], [5.974, 6.713, 1.007], [2.002, 6.137, 5.214]], "O": [[9.547, 10.308, 0.002], [3.531, 1.656, 7.452], [8.57, 6.608, 5.91], [10.022, 9.031, 9.29], [4.137, 6.681, 10.542], [1.009, 1.171, 8.422], [5.331, 7.222, 5.855], [10.851, 6.004, 0.815], [3.739, 6.313, 3.007], [2.477, 8.528, 3.427], [3.296, 10.494, 8.395], [2.596, 10.74, 2.028], [8.535, 2.656, 2.969], [10.272, 0.196, 9.37], [9.4, 10.452, 2.976], [10.233, 2.08, 6.182], [1.165, 6.069, 2.563], [1.622, 10.678, 4.541], [0.825, 1.604, 3.288], [5.077, 11.029, 1.432], [9.73, 8.085, 1.824], [5.705, 8.871, 10.716], [6.923, 4.227, 1.402], [11.298, 7.476, 7.463], [5.015, 9.828, 6.089], [1.05, 10.642, 10.014], [7.074, 8.127, 7.602], [0.307, 3.699, 1.811], [9.312, 9.135, 6.766], [1.4, 2.664, 6.31], [6.166, 1.024, 7.614], [0.303, 9.683, 2.315], [7.32, 8.821, 5.103], [8.436, 2.323, 0.276], [10.981, 4.527, 6.832], [7.926, 3.892, 8.355], [2.121, 3.562, 8.623], [3.954, 1.908, 1.024], [6.421, 1.639, 1.843], [1.562, 5.224, 11.431], [5.87, 0.883, 10.816], [8.474, 6.167, 0.455], [11.37, 3.782, 4.446], [10.718, 8.501, 4.347], [2.618, 6.223, 8.338], [9.222, 5.855, 3.108], [7.871, 10.788, 9.406], [6.622, 5.022, 10.378], [4.557, 7.949, 8.268], [2.38, 8.458, 9.75], [3.378, 10.621, 11.02], [5.896, 5.69, 7.885]], "Si": [[9.518, 6.423, 1.674], [1.722, 9.943, 3.154], [2.048, 2.206, 7.784], [0.232, 11.306, 8.716], [6.963, 5.54, 0.378], [5.662, 8.782, 5.077], [3.889, 7.942, 2.789], [2.36, 5.588, 3.667], [11.347, 3.204, 6.003], [10.635, 8.908, 7.723], [3.752, 10.18, 1.018], [8.164, 8.092, 6.297], [3.392, 7.256, 9.235], [10.326, 9.156, 2.958], [5.283, 1.079, 0.796], [5.003, 7.691, 0.06], [2.575, 10.109, 9.729], [0.706, 5.188, 1.256], [0.944, 3.196, 3.289], [9.334, 10.423, 9.927], [6.487, 4.457, 8.822], [5.751, 7.202, 7.431], [5.123, 2.307, 7.368], [7.652, 2.728, 1.651]]}}, "structure_relaxed_by_dft": {"cubic_cell_side_angstrom": 11.487, "positions_angstrom": {"Ba": [[2.348, 8.817, 6.297], [7.318, 9.552, 1.406], [8.051, 3.478, 5.646], [10.662, 11.349, 5.209], [10.456, 1.039, 1.468], [6.408, 5.912, 3.609], [0.174, 5.342, 9.048], [0.185, 8.438, 11.44], [3.632, 1.5, 3.825], [3.679, 3.846, 10.881]], "La": [[7.62, 1.769, 9.545], [5.646, 10.376, 8.524], [3.323, 4.681, 6.523], [10.963, 6.285, 5.114]], "N": [[2.459, 3.877, 3.536], [5.323, 3.242, 8.8], [5.239, 8.532, 3.497], [3.827, 8.473, 1.142], [0.154, 10.208, 7.449], [5.248, 3.242, 5.898], [5.928, 6.682, 1.034], [1.991, 6.116, 5.222]], "O": [[9.552, 10.26, 0.003], [3.535, 1.719, 7.377], [8.55, 6.55, 5.926], [10.012, 8.997, 9.264], [4.115, 6.665, 10.538], [1.027, 1.164, 8.428], [5.312, 7.209, 5.859], [10.81, 5.967, 0.822], [3.716, 6.303, 3.01], [2.448, 8.524, 3.43], [3.273, 10.514, 8.389], [2.628, 10.749, 2.062], [8.611, 2.629, 2.918], [10.244, 0.195, 9.357], [9.384, 10.437, 2.978], [10.176, 2.089, 6.203], [1.133, 6.058, 2.585], [1.608, 10.69, 4.549], [0.825, 1.583, 3.276], [5.097, 11.009, 1.403], [9.736, 8.057, 1.848], [5.682, 8.854, 10.707], [6.935, 4.207, 1.41], [11.304, 7.46, 7.422], [5.03, 9.812, 6.104], [1.019, 10.622, 10.009], [7.07, 8.114, 7.598], [0.325, 3.68, 1.785], [9.308, 9.094, 6.729], [1.361, 2.629, 6.293], [6.164, 1.031, 7.603], [0.306, 9.691, 2.296], [7.312, 8.754, 5.077], [8.472, 2.346, 0.217], [10.962, 4.531, 6.81], [7.905, 3.898, 8.34], [2.085, 3.558, 8.617], [3.997, 1.915, 1.042], [6.491, 1.606, 1.792], [1.569, 5.279, 11.423], [5.872, 0.889, 10.756], [8.433, 6.187, 0.475], [11.34, 3.756, 4.428], [10.745, 8.505, 4.35], [2.602, 6.218, 8.339], [9.189, 5.829, 3.127], [7.859, 10.753, 9.394], [6.608, 5.002, 10.379], [4.533, 7.956, 8.266], [2.368, 8.458, 9.742], [3.352, 10.621, 11.017], [5.877, 5.711, 7.92]], "Si": [[9.49, 6.403, 1.69], [1.713, 9.953, 3.158], [2.042, 2.208, 7.76], [0.223, 11.293, 8.7], [6.935, 5.527, 0.392], [5.65, 8.764, 5.073], [3.858, 7.935, 2.792], [2.347, 5.572, 3.673], [11.312, 3.193, 5.995], [10.631, 8.888, 7.696], [3.752, 10.171, 1.022], [8.152, 8.047, 6.291], [3.376, 7.252, 9.235], [10.329, 9.15, 2.959], [5.318, 1.073, 0.77], [4.983, 7.672, 0.074], [2.552, 10.113, 9.722], [0.7, 5.186, 1.258], [0.939, 3.178, 3.275], [9.325, 10.383, 9.913], [6.462, 4.454, 8.82], [5.731, 7.21, 7.438], [5.152, 2.33, 7.337], [7.7, 2.72, 1.615]]}}, "run_times": ["melt and quench on the learned potential PET-MAD-S 1.6 (with VASP's single points, to correct its pressure), 6 runs (98 to 105 atoms): 3,929 to 4,624 s each on 4 vCPUs (Intel Xeon).", "r²SCAN+rVV10 relaxation in VASP, 6 runs (98 to 105 atoms): 547 to 5,427 s each on 16 vCPUs (AMD EPYC, Intel Xeon).", "r²SCAN response to a field in VASP, 4 runs (98 to 103 atoms): 2,306 to 3,253 s each on 16 vCPUs (AMD EPYC).", "r²SCAN+rVV10 force constants in VASP, 4 runs (98 to 103 atoms): 709 to 1,136 s each on 16 vCPUs (AMD EPYC, Intel Xeon).", "r²SCAN+rVV10 elastic constants in VASP, 6 runs (98 to 105 atoms): 832 to 2,032 s each on 16 vCPUs (AMD EPYC, Intel Xeon).", "HSE06 levels in VASP, 4 runs (98 to 103 atoms): 182 to 338 s each on 16 vCPUs (AMD EPYC, Intel Xeon).", "r²SCAN optical spectrum in VASP, 4 runs (98 to 103 atoms): 693 to 1,258 s each on 16 vCPUs (AMD EPYC, Intel Xeon).", "r²SCAN response to a field in VASP (again, by damped steps, as the Born charges had missed their sum rule) (98 atoms): 1,261 s on 16 vCPUs (Intel Xeon)."]}